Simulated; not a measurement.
{"formula": "CaSbS2I", "space_group": "C2/m", "property": "refractive index and optical absorption", "method": {"name": "r²SCAN+rVV10 by independent particles, moved to HSE06's gap, without excitons, local fields, phonons or spin–orbit coupling", "program": "dft", "known_error": "In our tests on 54 crystals with direct gaps over 1.2 eV, it missed the refractive index measured below the gap by 3% on average, while Abbe numbers were about a quarter too high, and absorption near the edge was often only half the measured."}, "notes": ["Local fields would lower the index and the absorption most for light polarised perpendicular to its layers. In our tests on four layered semiconductors, that index less the one within the layers was 0.2 to 0.6 too high, so a large birefringence may be half the real one, and a small one many times too small or of the wrong sign. If p, d or f levels of Sb and I form a band edge, spin–orbit coupling mixes them, which can brighten a weak or forbidden transition, though not one that parity forbids, and can shrink the spread between polarisations.", "The onsets share the error of HSE06's gap. In our tests on 150 semiconductors to which it gave 1 to 4 eV, HSE06 missed the measured gap by 0.3 eV on average, and was up to about 1 eV too narrow in ionic ones.", "Coordinates of k are in the reciprocal axes of the conventional cell.", "The remaining notes are on the crystal's structure and ground state.", "The gap in r²SCAN+rVV10 is typically 20 to 30% too narrow, by our tests.", "With spin–orbit coupling a gap in r²SCAN+rVV10 is usually too narrow, so it needn't be nearer the real one than the gap without."], "caution": "Some of these results are doubtful; see the notes after them.", "values": {"refractive_index_at_long_wavelengths": 2.6, "electronic_permittivity": 6.78, "refractive_index_at_589_nm": 2.88, "refractive_index_at_589_nm_by_polarisation": {"at 37° from c": 2.63, "at 41° from a": 2.9, "along b": 3.1}, "birefringence_at_long_wavelengths": 0.299, "birefringence_at_589_nm": 0.478, "abbe_number": null, "onset_of_direct_absorption_at_1_per_μm_eV": 1.95, "onset_above_band_gap_eV": 0.05, "onset_of_direct_absorption_at_10_per_μm_eV": 3.01, "direct_absorption_at_589_nm_per_μm": 2.5, "efficiency_of_an_ideal_solar_cell_0.5_μm_thick_by_direct_absorption_percent": 22.1}, "structure": {"cell": {"a": 13.618, "b": 4.057, "c": 10.27, "beta": 94.11}, "sites": [["Ca", "2a", 0, 0, 0], ["Ca", "2c", 0, 0, 0.5], ["Sb", "4i", 0.293, 0, 0.1758], ["S", "4i", 0.0901, 0, 0.7614], ["S", "4i", 0.3526, 0, 0.9546], ["I", "4i", 0.359, 0, 0.5991]], "relaxed_in": "r²SCAN+rVV10", "starting_structure": "a calculated one, made by putting other elements into a structure from the Materials Project or the Crystallography Open Database and relaxing it with the learned potential PET-OMat"}, "ground_state": {"method": "r²SCAN+rVV10", "program": "dft", "energy_above_hull_meV_per_atom": 25, "magnetic_order": "none"}, "notes_on_the_results": {"notes": ["Every transition is moved up by 0.46 eV, which makes the least direct gap 1.92 eV, as in HSE06. The band gap in HSE06 is 1.90 eV, and without phonons nothing is absorbed between the two.", "The transition across r²SCAN+rVV10's least direct gap, at a point near k = (0.46, 0, 0.16), is weak: its Kane energy 2|p|²/m is 0.49 eV, as a mean over polarisations. The first transition at that point whose mean Kane energy is 1 eV or more lies 1.59 eV higher.", "Some polarisation reaches 1 per μm at 1.92 eV, and at 2.58 eV all of them do, a spread of 0.66 eV. The first polarisation lies at 35° from a and the last at 37° from c, 84° apart.", "Up to 9 eV, the mean ε₂, smoothed by 0.1 eV, has peaks of 12 at 4.7 eV and 5.2 at 7.6 eV.", "Light of 589 nm lies above the direct gap, so the index there is the real part of a complex one, which we haven't tested and which can change fast with the wavelength. The mean index rises by 0.1428 from 656 to 486 nm, for an Abbe number of 13.2, which doesn't count, since the crystal absorbs at or near those wavelengths.", "Sunlight (AM1.5G) offers 17.0 mA/cm² above the band gap of 1.90 eV, of which a film 500 nm thick on a mirror, with no reflection at its front, absorbs 15.0. With only the radiative loss of a perfect absorber with that gap, a film's efficiency would be 22.1%.", "Spin–orbit coupling, which is left out, narrows the least direct gap by 0.23 eV, and may move the onsets by as much. The absorption at 589 nm could then be much stronger."]}, "run_times": {"this_property": ["HSE06 single point with band energies (10 atoms, 60 k-points, bands at 6 k-points): 37 s on 16 vCPUs (AMD EPYC).", "r²SCAN+rVV10 single point with independent-particle optics (10 atoms, 81 k-points, 115 bands, k·p interpolation between the k-points): 64 s on 4 vCPUs (Intel Xeon).", "r²SCAN+rVV10 single point with independent-particle optics (10 atoms, 81 k-points, 1 k-point for the optics, 26 empty bands): 30 s on 4 vCPUs (Intel Xeon).", "Together these used 16 vCPU-minutes."]}}